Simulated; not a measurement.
{"formula": "Ho2Cu(SO4)2(TeO3)2", "space_group": "P-1", "property": "effective masses", "method": {"name": "r²SCAN without spin–orbit coupling or phonons, as the bare bands' conductivity masses, averaged over each edge's carriers at 300 K", "program": "Our DFT code and BoltzTraP2 26.3.1", "known_error": "We have no test on magnets or on bands as narrow as its electrons' and holes', whose masses depend strongly on the functional, and whose real carriers often hop as small polarons."}, "notes": ["A carrier's mass is the harmonic mean over directions.", "The distance to the next band is the least at one k-point, among the states within 0.1 eV of the edge.", "Real 4f levels, which are left out, can lie within the gap, and then take the place of a band edge.", "The moments are held in their order, which a real crystal may have lost at 300 K. Another order, even of nearly the same energy, can halve or double a heavy mass.", "Values are capped at 50 mₑ. A heavier mass is only rough, and the interpolation's noise can make it far too light.", "The remaining notes are on the crystal's structure and ground state.", "Ho is calculated as trivalent, with its 4f electrons held in the core, so their moment and levels are left out. Its PAW file is pslibrary's, regenerated with an added f projector that was set by agreement with VASP.", "The ground state's values with spin–orbit coupling are our DFT code's without it, plus the changes that VASP finds in r²SCAN, since our DFT code can't add it with our PAW files that hold 4f electrons in the core.", "r²SCAN can choose the wrong magnetic order, or give one to a crystal that really has none."], "caution": "Some of these results are doubtful; see the notes after them.", "structure": {"cell": {"a": 5.149, "b": 7.81, "c": 8.092, "alpha": 62.42, "beta": 74.06, "gamma": 85.23}, "sites": [["Ho", "2i", 0.0658, 0.2504, 0.5209], ["Cu", "1a", 0, 0, 0], ["Te", "2i", 0.4929, 0.7266, 0.1539], ["S", "2i", 0.2576, 0.7463, 0.7497], ["O", "2i", 0.1484, 0.584, 0.7374], ["O", "2i", 0.1423, 0.7427, 0.9374], ["O", "2i", 0.1761, 0.9219, 0.5929], ["O", "2i", 0.2521, 0.5586, 0.3896], ["O", "2i", 0.252, 0.9275, 0.158], ["O", "2i", 0.2708, 0.187, 0.7547], ["O", "2i", 0.4457, 0.26, 0.288]], "relaxed_in": "r²SCAN", "starting_structure": "a measured one from the Crystallography Open Database"}, "values": {"electron_mass_mₑ": "over 50", "electron_masses_by_direction_mₑ": {"at 15° from the normal to the bc plane": 40, "at 10° from [01−1]": "over 50", "at 11° from [1−1−1]": "over 50"}, "electron_density_of_states_mass_mₑ": 19, "effective_density_of_conduction_states_at_300_K_per_cm3": 2.1e+21, "distance_to_the_next_conduction_band_of_its_spin_eV": 2.12, "hole_mass_mₑ": "over 50", "hole_masses_by_direction_mₑ": {"at 12° from b": 49, "at 10° from the normal to the ab plane": "over 50", "at 11° from a": "over 50"}, "hole_density_of_states_mass_mₑ": 18, "effective_density_of_valence_states_at_300_K_per_cm3": 1.9e+21, "distance_to_the_next_valence_band_of_its_spin_eV": 0.3}, "ground_state": {"method": "r²SCAN", "program": "our DFT code", "energy_above_hull_meV_per_atom": 0, "magnetic_order_without_4f_moments": "antiferromagnetic"}, "notes_on_the_results": {"notes": ["Electrons: 39.5 mₑ at 15° from the normal to the bc plane, 230 at 10° from [01−1] and 1500 at 11° from [1−1−1], with a harmonic mean of 99. Their density-of-states mass, with all bands and valleys, is 19.4 mₑ. At the edge's own wavevector, the next band of its spin lies 2.37 eV higher. Among the states within 0.1 eV of the edge, that vertical distance falls to about 2.12 eV.", "Holes: 48.8 mₑ at 12° from b, 120 at 10° from the normal to the ab plane and 450 at 11° from a, with a harmonic mean of 98. Their density-of-states mass, with all bands and valleys, is 18.1 mₑ. At the edge's own wavevector, the next band of its spin lies 0.32 eV lower. Among the states within 0.1 eV of the edge, that vertical distance falls to about 0.30 eV.", "HSE06 puts a band edge in another valley, so the masses may differ from these.", "The gap of these bands, 1.67 eV, is well under HSE06's, 4.33, but HSE06 can overstate the gaps of such compounds, so either may be the nearer.", "The magnetic cell is twice as large as the crystal's primitive cell. That folds the bands, so the next band can be the same one, brought from another wavevector.", "The remaining notes are on the crystal's structure and ground state.", "Without a U, the gap in r²SCAN of a compound with moments on an open d shell can be several times too narrow."]}, "run_times": {"this_property": ["Our DFT code, r²SCAN single point with band energies, 5 runs (42 atoms, 90 k-points, spin-polarised): from 54 s (bands at 2 k-points) to 3.2 min (bands at 320 k-points) on 16 vCPUs (AMD EPYC), summing to 10 min.", "BoltzTraP2, band interpolation and Boltzmann transport (42 atoms, 6 bands, 51 irreducible k-points): 4 s on 4 vCPUs (AMD EPYC).", "Together these used 2.7 vCPU-hours."]}}